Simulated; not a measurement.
{"material": "amorphous Si₄₃Se₅₇", "family": "selector and phase-change alloys", "design": {"base": "Se", "second": "Si", "second_percent": 43, "third": null, "third_percent": 0, "fourth": null, "fourth_percent": 0}, "nominal_atomic_percent": {"Se": 57.0, "Si": 43.0}, "method": "One cell of this glass, which learned potentials quenched from the melt and DFT then relaxed. One cell's values scatter about the glass's. The melts were cooled under a load, which was chosen to bring six trial glasses near their measured densities. So fast a quench leaves more disorder than a real glass has, and the composition may really crystallise or unmix. VASP then calculated the cells in r²SCAN+rVV10 at one k-point, without spin. A cell counts as relaxed if no force is over 0.15 eV/Å. A learned potential proposes how the ions follow a strain or a field, and directions in which it slides are pinned. That can leave one cell's modulus a fifth too high. The moduli are Voigt's averages, an upper bound. Neighbours are counted within 0.4 Å of the sum of their covalent radii but not across four-membered rings, and their means are over the atoms. The mean bond length averages each kind of bond's median. The formation energy is from the elements' crystals and molecules, whose runs had their own cutoff and k-meshes, with no correction. The electrons' responses are plain r²SCAN's. The spectrum is of independent electrons on a finer mesh, with the empty bands raised by HSE06's shift. Tauc's line is fitted where α is 100,000 to 400,000 per cm. The index is at 1550 nm, from that spectrum alone. The index leaves out the defects' absorption, below the Tauc gap or under 0.25 eV in r²SCAN. A nearly gapless cell's index can be a fifth from the others'.", "check_against_measurements": {"summary": "Against measurements on chalcogenide films and glasses, this method's mean error, and its root-mean-square error in a change, were: density 3% low and 4% (32 cases, and 1 with no value); Young's modulus 14% low and 20% (32 cases); index 7% high and 11% (18 cases); dielectric constant κ 4% high and 24% (8 cases, and 2 with no value); Tauc gap 22% low and 29% (27 cases). Over amorphous materials of all sorts, they were 1% high and 2% for 50 bond lengths, and 1% high and 13% for 53 coordination numbers. Between like materials the Tauc gap did no better than predicting no change. There were too few cases to judge dielectric constant κ. No formation energy or thermal conductivity was compared.", "properties": {"density": {"bar": "met", "least_change_taken_as_resolved": "10%"}, "Young's modulus": {"bar": "missed, with an error in a change of 20%, against a bar of 13% and 44% for predicting no change", "least_change_taken_as_resolved": "22%"}, "refractive index": {"bar": "missed, with an error in a change of 11%, against a bar of 3.5% and 22% for predicting no change", "least_change_taken_as_resolved": "13%"}, "mean bond length": {"bar": "missed, with an error in a change of 2.7% among films, against a bar of 2% and 22% for predicting no change", "least_change_taken_as_resolved": "4%"}, "mean coordination number": {"bar": "missed, with an error in a change of 13% (15% among films), against a bar of 10% and 69% for predicting no change", "least_change_taken_as_resolved": "17%"}}, "failed": {"Tauc gap, between like materials": "an error in a change of 29%, against a bar of 9% and 24% for predicting no change"}}, "atoms_in_the_cell": {"Se": 57, "Si": 43}, "density_g_per_cm3": 3.348, "youngs_modulus_gpa": 27.474, "mean_coordination": 2.86, "mean_bond_length_angstrom": 2.311, "formation_energy_ev_per_atom": -0.299, "refractive_index": 2.371, "tauc_gap_ev": 2.192, "bulk_modulus_gpa": 17.389, "shear_modulus_gpa": 11.108, "electronic_dielectric_constant": 6.196, "hse06_gap_between_levels_at_gamma_ev": 0.936, "failures": ["It gave no ions' response. The learned potential, which proposes the ions' moves, kept sliding into other minima."], "structure_from_the_learned_potential": {"cubic_cell_side_angstrom": 14.053, "positions_angstrom": {"Se": [[4.914, 12.186, 8.819], [8.157, 3.948, 8.781], [1.162, 12.445, 10.825], [6.548, 7.762, 6.899], [7.488, 7.667, 11.821], [4.513, 4.425, 8.589], [8.319, 5.524, 0.929], [13.688, 1.286, 5.279], [12.835, 5.713, 10.16], [12.14, 9.496, 9.297], [3.035, 1.401, 9.779], [11.692, 12.148, 11.852], [8.833, 10.374, 8.365], [5.285, 1.061, 6.684], [11.739, 13.012, 7.228], [11.818, 1.465, 0.124], [13.555, 5.085, 5.435], [1.646, 13.036, 7.056], [9.995, 0.788, 9.9], [2.918, 6.108, 4.584], [4.449, 8.44, 10.223], [8.262, 11.973, 5.493], [0.644, 2.809, 12.115], [7.379, 9.75, 1.025], [12.203, 5.06, 0.925], [3.797, 1.582, 13.652], [0.883, 12.129, 3.084], [4.661, 8.328, 0.004], [11.61, 9.994, 5.678], [8.669, 13.002, 13.82], [9.511, 6.966, 9.0], [10.304, 6.982, 3.661], [11.358, 3.058, 7.385], [3.13, 9.569, 6.857], [2.499, 5.462, 11.183], [6.408, 1.243, 10.227], [7.365, 2.084, 0.448], [4.679, 1.27, 2.997], [6.101, 3.998, 5.048], [1.613, 6.63, 0.864], [1.124, 8.76, 9.802], [12.97, 8.995, 2.372], [6.22, 7.144, 3.143], [9.756, 4.06, 12.16], [8.503, 0.897, 6.72], [2.913, 9.14, 3.113], [2.416, 2.731, 6.064], [10.757, 3.096, 3.63], [1.185, 3.511, 2.516], [4.701, 4.716, 1.437], [4.299, 12.182, 1.203], [6.123, 11.19, 11.956], [13.779, 1.327, 8.774], [10.738, 13.555, 3.145], [1.553, 10.375, 13.947], [5.895, 4.498, 12.005], [4.537, 12.162, 4.96]], "Si": [[10.762, 8.489, 1.9], [12.338, 3.118, 5.313], [13.751, 6.201, 13.69], [4.571, 3.244, 6.572], [10.283, 5.618, 13.79], [6.213, 3.68, 9.901], [13.203, 7.964, 10.598], [10.172, 11.469, 6.624], [4.229, 9.896, 4.868], [8.003, 10.911, 13.229], [4.736, 0.398, 8.76], [2.522, 7.716, 11.195], [7.807, 4.015, 13.353], [13.323, 9.916, 0.313], [13.488, 13.873, 0.081], [1.515, 4.289, 4.649], [2.518, 11.044, 1.987], [8.735, 8.181, 7.255], [12.837, 8.185, 12.898], [6.282, 8.721, 4.794], [12.933, 1.741, 10.945], [2.473, 8.177, 13.495], [8.244, 1.681, 8.816], [10.591, 0.889, 7.681], [9.851, 8.593, 5.226], [9.256, 10.266, 2.221], [10.035, 9.034, 9.901], [4.893, 5.359, 3.658], [14.035, 1.614, 3.05], [12.174, 11.943, 0.039], [1.061, 14.047, 1.819], [9.208, 9.151, 12.162], [3.547, 11.8, 6.998], [10.22, 12.242, 1.329], [8.257, 9.981, 4.317], [5.205, 2.498, 1.164], [13.481, 13.637, 11.797], [3.378, 0.249, 1.398], [1.412, 13.945, 9.156], [5.643, 8.952, 12.067], [11.797, 1.432, 2.397], [0.321, 5.015, 11.763], [10.64, 7.906, 13.577]]}}, "structure_relaxed_by_dft": {"cubic_cell_side_angstrom": 14.147, "positions_angstrom": {"Se": [[5.055, 12.283, 8.794], [8.134, 3.971, 8.823], [1.167, 12.521, 10.97], [6.575, 7.963, 6.962], [7.515, 7.807, 11.866], [4.462, 4.389, 8.693], [8.414, 5.69, 0.893], [13.857, 1.272, 5.296], [12.93, 5.8, 10.168], [12.225, 9.631, 9.398], [3.092, 1.319, 9.869], [11.775, 12.3, 11.999], [8.917, 10.6, 8.486], [5.346, 1.108, 6.723], [11.801, 13.121, 7.296], [11.938, 1.43, 0.178], [13.651, 5.072, 5.461], [1.715, 13.058, 7.159], [10.063, 0.899, 10.005], [2.864, 6.126, 4.534], [4.44, 8.611, 10.292], [8.331, 11.978, 5.44], [0.707, 2.863, 12.057], [7.399, 9.825, 1.055], [12.273, 5.143, 0.807], [3.756, 1.623, 13.797], [0.901, 12.169, 3.102], [4.672, 8.33, 14.08], [11.68, 10.101, 5.765], [8.763, 13.038, 14.045], [9.51, 7.153, 9.116], [10.471, 6.771, 4.332], [11.493, 3.029, 7.441], [3.243, 9.645, 6.824], [2.508, 5.569, 11.218], [6.443, 1.275, 10.297], [7.374, 2.162, 0.403], [4.733, 1.26, 2.996], [6.09, 4.077, 5.111], [1.575, 6.699, 0.792], [1.157, 8.811, 9.749], [12.9, 8.852, 2.355], [6.241, 7.18, 3.187], [9.783, 4.09, 12.249], [8.552, 0.847, 6.826], [3.017, 9.211, 3.101], [2.434, 2.749, 6.11], [10.892, 3.071, 3.652], [1.186, 3.486, 2.53], [4.711, 4.746, 1.476], [4.284, 12.274, 1.202], [6.151, 11.318, 12.088], [13.905, 1.25, 8.828], [10.842, 13.59, 3.211], [1.496, 10.393, 14.072], [5.936, 4.605, 12.066], [4.59, 12.283, 4.953]], "Si": [[10.697, 8.162, 1.828], [12.452, 3.088, 5.356], [13.813, 6.278, 13.684], [4.583, 3.281, 6.643], [10.346, 5.794, 13.787], [6.213, 3.713, 9.991], [13.336, 8.051, 10.599], [10.24, 11.574, 6.649], [4.341, 10.012, 4.834], [8.036, 10.994, 13.356], [4.803, 0.399, 8.796], [2.522, 7.832, 11.239], [7.854, 4.132, 13.439], [13.231, 9.85, 0.353], [13.581, 13.888, 0.09], [1.503, 4.272, 4.668], [2.512, 11.081, 1.951], [8.756, 8.416, 7.392], [12.916, 8.255, 12.861], [6.403, 8.816, 4.802], [13.036, 1.778, 10.968], [2.463, 8.277, 13.556], [8.285, 1.703, 8.903], [10.653, 0.889, 7.774], [9.957, 8.587, 5.413], [9.399, 10.106, 2.156], [10.099, 9.22, 10.004], [4.888, 5.409, 3.693], [14.135, 1.58, 3.06], [12.247, 11.948, 0.086], [1.063, 14.08, 1.837], [9.242, 9.294, 12.204], [3.643, 11.881, 7.01], [10.323, 12.191, 1.427], [8.444, 9.961, 4.304], [5.229, 2.529, 1.17], [13.597, 13.787, 11.89], [3.382, 0.24, 1.431], [1.444, 13.975, 9.258], [5.667, 9.076, 12.134], [11.89, 1.366, 2.448], [0.319, 5.084, 11.776], [10.718, 8.102, 13.55]]}}, "run_times": ["melt and quench on a learned NEP in LAMMPS, and an anneal on PET-MAD-S 1.6, 6 runs (100 atoms): 705 to 1,610 s each on 4 vCPUs (AMD EPYC, Intel Xeon).", "r²SCAN+rVV10 relaxation in VASP, 6 runs (100 atoms): 962 to 4,978 s each on 16 vCPUs (AMD EPYC, Intel Xeon).", "r²SCAN response to a field in VASP, 4 runs (100 atoms): 1,030 to 2,375 s each on 16 vCPUs (AMD EPYC).", "r²SCAN+rVV10 force constants in VASP, with no result, 2 runs: 266 to 444 s each on 16 vCPUs (AMD EPYC).", "r²SCAN+rVV10 elastic constants in VASP, 6 runs (100 atoms): 718 to 2,112 s each on 16 vCPUs (AMD EPYC, Intel Xeon).", "HSE06 levels in VASP, 4 runs (100 atoms): 116 to 367 s each on 16 vCPUs (AMD EPYC, Intel Xeon).", "r²SCAN optical spectrum in VASP, 4 runs (100 atoms): 440 to 597 s each on 16 vCPUs (AMD EPYC).", "r²SCAN+rVV10 force constants in VASP, 2 runs (100 atoms): 423 to 638 s each on 16 vCPUs (AMD EPYC, Intel Xeon)."]}